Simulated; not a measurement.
{"formula": "Na2Mn3I2Cl6", "space_group": "R-3m", "property": "magnetic ground state among collinear orders", "method": {"name": "r²SCAN+U+rVV10 (U = 1.7 eV on Mn)", "program": "dft", "known_error": "On oxides and halides with a U in our tests, it told rightly whether a magnet has a net moment or is an antiferromagnet in 158 of 184, missed measured ordered moments by 0.3 μB on average, and gave an order to 10 of 11 that really have none. Its competing phases and elements may have used any of our builds. Put on one zero, their energies agreed within 0.13 meV per atom in nine of ten, but about one magnetic run in fifty ended in another state."}, "notes": ["The moments are spins alone, and a site's is that within a sphere whose radius is about 0.4 of its atom's shortest bond.", "The values with spin–orbit coupling rest on a further run, with no atom moved and the spins started along c. All the others leave it out.", "In our tests on five chlorides and bromides, the gap in r²SCAN with a U was up to 1.5 eV too narrow.", "With spin–orbit coupling a gap in r²SCAN+U+rVV10 is usually too narrow, so it needn't be nearer the real one than the gap without."], "caution": "Some of these results are doubtful; see the notes after them.", "values": {"magnetic_order": "antiferromagnetic", "kind_of_order_is_decided_in_this_method": true, "net_moment_μB_per_formula_unit": 0.0, "site_moments_μB": {"Mn": [4.51, -4.51], "I": [0.05, -0.05], "Cl": [0.05, -0.05]}, "with_spin_orbit": {"sizes_of_spin_moments_μB": {"Mn": 4.51}}, "without_it_on_the_same_k_points": {"sizes_of_spin_moments_μB": {"Mn": 4.51}}, "list_of_orders": [{"order": "the ground state's order (spins opposed in none of the Mn–Mn pairs at 3.82 Å, none at 6.62 Å and all at 7.19 Å)", "energy_meV_per_magnetic_atom": -1.7}, {"order": "spins opposed in 2/3 of the Mn–Mn pairs at 3.82 Å, 1/3 at 6.62 Å and 1/3 at 7.19 Å", "energy_meV_per_magnetic_atom": -0.1}, {"order": "parallel spins", "energy_meV_per_magnetic_atom": 0}, {"order": "spins opposed in 2/3 of the Mn–Mn pairs at 3.82 Å, 2/3 at 6.62 Å and 2/3 at 7.19 Å", "energy_meV_per_magnetic_atom": 0.6}]}, "structure": {"cell": {"a": 7.641, "c": 20.527}, "sites": [["Na", "6c", 0, 0, 0.3422], ["Mn", "9d", 0.5, 0, 0.5], ["I", "6c", 0, 0, 0.0838], ["Cl", "18h", 0.1559, 0.8441, 0.2381]], "relaxed_in": "r²SCAN+U+rVV10 (U = 1.7 eV on Mn)", "starting_structure": "a calculated one, made by putting other elements into a structure from the Materials Project or the Crystallography Open Database and relaxing it with the learned potential PET-OMat"}, "ground_state": {"method": "r²SCAN+U+rVV10", "program": "dft", "energy_above_hull_meV_per_atom": 54}, "notes_on_the_results": {"notes": ["By their coarse meshes of k-points, the list's energies can be several meV off.", "Spins are parallel out to 6.62 Å, and opposed in all of the Mn–Mn pairs at 7.19 Å and in none at 7.64 Å. The spins form alternating (001) layers, 6.8 Å apart.", "This is the lowest state found from five collinear starts. The list's distances and energies, per Mn, are from rougher runs with fewer k-points, on the structure relaxed from parallel spins. With the full k-points, and relaxed only where that promised a gain, this state lies 1.7 meV per Mn below parallel spins. Relaxing this order promised next to no gain, so its structure is the one to which the parallel start relaxed. The list leaves out further states, from +0.7 up.", "The ground state's band edges weren't searched for again with spin–orbit coupling, so its gap with that may be too wide."]}}